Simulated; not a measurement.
{"formula": "Cu4Al3", "space_group": "R-3", "property": "optical response and colour of a metal", "method": {"name": "r²SCAN", "program": "dft", "known_error": "In our tests on 21 metals, its reflectance near 633 nm missed the measured one by 4 percentage points in the median, but by 19 to 28 in copper, TiN and AuAl₂, and in an earlier test by 38 in VN."}, "notes": ["The spectrum is that of independent particles, without local fields or spin–orbit coupling. The free electrons' damping isn't calculated, but taken as 0.1 eV. The transitions between bands are smeared by 0.1 eV, and their lifetimes, which would smooth peaks and dips, are left out.", "A reflectance is a flat surface's at normal incidence, and the colour is that of its mirror reflection in daylight. They and ε are means over polarisations. The film is free-standing and has that mean ε, and the sunlight is AM1.5G. The sphere is far smaller than the wavelength, and a value for a range is a mean over photon energy.", "r²SCAN puts the filled d bands of Cu too high, so any transitions from them begin too low, in a true metal by some tenths of an eV.", "The lowest plasmon is taken as the first energy at which ε₁ rises through zero with an ε₂ under 2, or under 5 if that zero is sharp. The strongest peak of energy loss can lie far higher. Over 8 eV ε₁ often grazes zero, so the plasmon can be many eV wide, and another zero could have counted. Its energy hasn't been tested against measurement."], "values": {"unscreened_plasma_energy_of_free_electrons_eV": 6.34, "polarisation_of_plasmon_and_onset": "none, as they are those of the mean ε", "lowest_plasmon_eV": 16.13, "interband_onset_eV": null, "reflectance_percent": {"450 nm": 68, "550 nm": 66, "633 nm": 65, "650 nm": 65}, "permittivity_at_633_nm": {"ε1": -5.6, "ε2": 36}, "interband_ε2": {"0.5 eV": 22, "0.75 eV": 11, "1 eV": 15, "1.25 eV": 26, "1.5 eV": 35, "2 eV": 35, "3 eV": 17, "5 eV": 5.6}, "plasmonic_quality_−ε1/ε2_at_633_nm": 0.16, "colour_CIELAB": {"L*": 85, "a*": 0, "b*": -2, "C*": 2}, "sunlight_absorbed_by_an_opaque_piece_percent": 33, "daylight_through_a_10_nm_film_percent": 12, "width_of_hyperbolic_range_eV": 0.0, "absorption_of_a_small_sphere_in_water_um2_per_um3": {"400 to 700 nm": 9.4, "700 to 1350 nm": 4.5}, "mean_interband_ε2_from_800_to_2500_nm": 20}, "structure": {"cell": {"a": 10.976, "c": 5.081}, "sites": [["Cu", "3a", 0, 0, 0], ["Cu", "3b", 0, 0, 0.5], ["Cu", "18f", 0.0494, 0.2435, 0.1751], ["Al", "18f", 0.0475, 0.2339, 0.6779]], "relaxed_in": "r²SCAN", "starting_structure": "a calculated one from the Alexandria database"}, "ground_state": {"method": "r²SCAN", "program": "dft", "energy_above_hull_meV_per_atom": 24, "magnetic_order": "none"}, "notes_on_the_results": {"notes": ["The mean ε₁ first rises through zero at 1.13 eV, but with an ε₂ of 23 that is too damped to count as a plasmon. The lowest zero that is sharp, or has little loss, is the plasmon at 16.13 eV.", "Up to 8 eV, the mean ε₂ of the transitions between bands has a local peak of 38 at 1.7 eV. It is already over 1 at 0.3 eV, the lowest energy that is looked at, so no onset is given. A clear window, in which it stays under 1 just above the plasmon, is looked for only where the plasmon lies under 5 eV.", "Between 0.5 and 5 eV, a small sphere of it in water absorbs with its most prominent peak at 1.06 eV, where its cross-section for each volume is 5.5 μm² per μm³ and ε is −5.4 + 19i. By 5 eV that cross-section has risen further, to 96. The sphere's plasmon needs ε₁ near −3.5 and a small ε₂.", "From 1.72 eV to 1.77 eV, ε₁ is negative for one polarisation and positive for another. But to count as hyperbolic it has to be larger in size than ε₂ in both, and no such range is 0.05 eV wide. Within that stretch it comes nearest at 1.74 eV, where ε is −0.64 + 39i across c and 0.84 + 39i along c."]}, "run_times": {"this_property": ["r²SCAN single point with independent-particle optics (14 atoms, 320 k-points, 143 bands, k·p interpolation between the k-points): 2.4 min on 4 vCPUs (AMD EPYC)."]}}